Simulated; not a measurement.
{"formula": "TiCoIn", "space_group": "P-62m", "property": "magnetic ground state among collinear orders", "method": {"name": "r²SCAN", "program": "dft", "known_error": "On metals of V to Ni other than oxides and halides in our tests, it told rightly whether a magnet has a net moment or is an antiferromagnet in 82 of 96, made strong magnets' net moments 14% too large on average, and gave moments to 13 of 22 that have no magnetic order. Its competing phases and elements may have used any of our builds. Put on one zero, their energies agreed within 0.13 meV per atom in nine of ten, but about one magnetic run in fifty ended in another state."}, "notes": ["The moments are spins alone, and a site's is that within a sphere whose radius is about 0.4 of its atom's shortest bond.", "A label such as Co1 counts that element's sites, in the structure's order.", "The polarisation is averaged over about 0.1 eV.", "Moments that are too large can reverse the polarisation's sign, as they do in iron.", "r²SCAN puts the magnetic metals Cr, Fe and Co too low in energy beside many of their compounds, so one that has been made can seem unstable, most of all where that element is among its competing phases.", "In our tests r²SCAN made most magnetic metals' net moments too large, a few by over half. A weak moment can be several times too large, and even a large one may not be real."], "caution": "Some of these results are doubtful; see the notes after them.", "values": {"magnetic_order": "ferrimagnetic", "kind_of_order_is_decided_in_this_method": false, "net_moment_μB_per_formula_unit": 0.14, "magnetisation_T": 0.034, "site_moments_μB": {"Ti": -0.08, "Co1": 0.85, "Co2": [1.33, -1.33]}, "spin_polarisation_at_fermi_level_percent": 9, "list_of_orders": [{"order": "the ground state's order (spins opposed in none of the Co1–Co1 pairs at 3.11 Å and all of the Co2–Co2 pairs at 4.19 Å)", "energy_meV_per_magnetic_atom": -40}, {"order": "spins opposed in all of the Co2–Ti pairs at 2.73 Å, none of the Co1–Ti pairs at 2.81 Å, none of the Co1–Co1 pairs at 3.11 Å and none of the Co2–Co2 pairs at 4.19 Å (0.3 μB on Ti)", "energy_meV_per_magnetic_atom": -9.6}, {"order": "Co opposed to Ti (spins opposed in all of the Co2–Ti pairs at 2.73 Å, all of the Co1–Ti pairs at 2.81 Å, none of the Co1–Co1 pairs at 3.11 Å and none of the Co2–Co2 pairs at 4.19 Å) (0.5 μB on Ti)", "energy_meV_per_magnetic_atom": 0}]}, "structure": {"cell": {"a": 7.261, "c": 3.106}, "sites": [["Ti", "3f", 0.3876, 0, 0], ["Co", "1a", 0, 0, 0], ["Co", "2d", "1/3", "2/3", 0.5], ["In", "3g", 0.7197, 0, 0.5]], "relaxed_in": "r²SCAN", "starting_structure": "a guess, made by putting other elements into a known structure and scaling its cell"}, "ground_state": {"method": "r²SCAN", "program": "dft", "energy_above_hull_meV_per_atom": 161}, "notes_on_the_results": {"notes": ["By their coarse meshes of k-points, the list's energies can be several meV off.", "The magnetic order is undecided, since most of the net moment is that of Co spins, alone or in chains or layers, on which the other spins' couplings largely cancel, and no order was obtained that differs only in that these alternate. The values are for the one that ends lowest. Spins are parallel out to 3.11 Å, and opposed in all of the Co2–Co2 pairs at 4.19 Å and in half of the Co1–Co2 pairs at 4.47 Å.", "This is the lowest state found from 23 collinear starts. The list's distances and energies, per Co, are from rougher runs with fewer k-points, on the structure relaxed from parallel spins. With the full k-points, and relaxed only where that promised a gain, this state lies 38 meV per Co below the state that parallel spins led to. Relaxing this order promised next to no gain, so its structure is the one to which the parallel start relaxed. Some spins of a parallel start turned over by themselves, so there is no relaxed parallel state to compare with. The list leaves out further states, from +12.6 up."]}}